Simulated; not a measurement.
{"series": "Ions by the loss of F from SeOₙF, in the gas", "what_changes": "the number of O ligands, n", "about": "These values are gathered from the members' own records, and the series may have further members that aren't given here. A pair of members is compared in the methods that have both. The methods disagree on it if two put it in opposite orders, each by more than any stated margin, and it's otherwise too close to tell if one is within that margin. Signs are counted likewise. A percentage is null where the mean size is within the margin. Agreement between methods doesn't show that they're right.", "quantities": [{"quantity": "the threshold at 0 K of dissociative attachment, with the electron on what is lost, in eV", "methods_and_checks": ["A threshold is the least energy that an electron has to bring for the parts at rest, with no barrier or resonance calculated, and a negative one means that the step gives out energy. Single points in PySCF, in a triple-zeta basis with diffuse functions (quadruple zeta for CCSD(T)), on ωB97X-D3(BJ) structures, with a shared spin–orbit shift and, unless the value is vertical, zero-point energy. A member may never have been made. Each ion has the lowest form that any start reached. Other isomers weren't searched for, and may lie lower. Thresholds of attachment aren't checked against measurements."], "members": [{"member": "e⁻ + SeF → Se + F⁻", "ωB97M-V": 0.1, "PBE0-D3(BJ)": 0.17, "r²SCAN-D4": 0.2, "B2GP-PLYP-D3(BJ)": -0.01, "CCSD(T)": 0.02}, {"member": "e⁻ + SeOF → SeO + F⁻", "ωB97M-V": 0.08, "PBE0-D3(BJ)": 0.14, "r²SCAN-D4": 0.16, "B2GP-PLYP-D3(BJ)": -0.06, "CCSD(T)": 0.07}, {"member": "e⁻ + SeO2F → SeO2 + F⁻", "ωB97M-V": -1.53, "PBE0-D3(BJ)": -1.29, "r²SCAN-D4": -1.22, "B2GP-PLYP-D3(BJ)": -1.76, "CCSD(T)": -1.66}], "agreement": {"margin": 0.05, "all methods": {"on_each_member's_sign": {"agree": 1, "disagree": 1, "too_close_to_tell": 1}, "on_each_pair's_order": {"agree": 2, "disagree": 0, "too_close_to_tell": 1}}, "PBE0-D3(BJ) against ωB97M-V": {"on_each_member's_sign": {"agree": 3, "disagree": 0}, "on_each_pair's_order": {"agree": 2, "disagree": 0, "too_close_to_tell": 1}, "mean_difference": 0.123, "mean_absolute_difference_as_percent_of_the_mean_size": 21.6, "mean_absolute_difference_in_changes_between_members_as_percent_of_their_mean_size": 11.0}, "r²SCAN-D4 against ωB97M-V": {"on_each_member's_sign": {"agree": 3, "disagree": 0}, "on_each_pair's_order": {"agree": 2, "disagree": 0, "too_close_to_tell": 1}, "mean_difference": 0.163, "mean_absolute_difference_as_percent_of_the_mean_size": 28.7, "mean_absolute_difference_in_changes_between_members_as_percent_of_their_mean_size": 14.1}, "B2GP-PLYP-D3(BJ) against ωB97M-V": {"on_each_member's_sign": {"agree": 1, "disagree": 1, "too_close_to_tell": 1}, "on_each_pair's_order": {"agree": 2, "disagree": 0, "too_close_to_tell": 1}, "mean_difference": -0.16, "mean_absolute_difference_as_percent_of_the_mean_size": 28.1, "mean_absolute_difference_in_changes_between_members_as_percent_of_their_mean_size": 7.4}, "CCSD(T) against ωB97M-V": {"on_each_member's_sign": {"agree": 2, "disagree": 0, "too_close_to_tell": 1}, "on_each_pair's_order": {"agree": 2, "disagree": 0, "too_close_to_tell": 1}, "mean_difference": -0.0733, "mean_absolute_difference_as_percent_of_the_mean_size": 12.9, "mean_absolute_difference_in_changes_between_members_as_percent_of_their_mean_size": 7.4}}}, {"quantity": "the threshold at 0 K of dissociative ionisation, in eV", "methods_and_checks": ["A threshold is the least energy that an electron has to bring for the parts at rest, with no barrier or resonance calculated, and a negative one means that the step gives out energy. Single points in PySCF, in a triple-zeta basis with diffuse functions (quadruple zeta for CCSD(T)), on ωB97X-D3(BJ) structures, with a shared spin–orbit shift and, unless the value is vertical, zero-point energy. A member may never have been made. Each ion has the lowest form that any start reached. Other isomers weren't searched for, and may lie lower. The check that follows covers only the members that are marked as within it. On 16 measured thresholds of dissociative ionisation (of halomethanes, three hydrides and three carbonyls), ωB97M-V is off by a mean of 0.25 eV (2.1%), which passes the limit of 3% that was set beforehand, as do its trends."], "members": [{"member": "e⁻ + SeF → Se⁺ + F + 2 e⁻", "ωB97M-V": 13.15, "PBE0-D3(BJ)": 13.11, "r²SCAN-D4": 13.27, "B2GP-PLYP-D3(BJ)": 12.97, "CCSD(T)": 12.95}, {"member": "e⁻ + SeOF → SeO⁺ + F + 2 e⁻", "ωB97M-V": 13.41, "PBE0-D3(BJ)": 13.5, "r²SCAN-D4": 13.62, "B2GP-PLYP-D3(BJ)": 13.17, "CCSD(T)": 13.27}, {"member": "e⁻ + SeO2F → SeO2⁺ + F + 2 e⁻", "ωB97M-V": 13.38, "PBE0-D3(BJ)": 13.44, "r²SCAN-D4": 13.54, "B2GP-PLYP-D3(BJ)": 13.42, "CCSD(T)": 13.42}], "agreement": {"margin": 0.05, "all methods": {"on_each_member's_sign": {"agree": 3, "disagree": 0}, "on_each_pair's_order": {"agree": 2, "disagree": 1}}, "PBE0-D3(BJ) against ωB97M-V": {"on_each_member's_sign": {"agree": 3, "disagree": 0}, "on_each_pair's_order": {"agree": 2, "disagree": 0, "too_close_to_tell": 1}, "mean_difference": 0.0367, "mean_absolute_difference_as_percent_of_the_mean_size": 0.5, "mean_absolute_difference_in_changes_between_members_as_percent_of_their_mean_size": 50.0}, "r²SCAN-D4 against ωB97M-V": {"on_each_member's_sign": {"agree": 3, "disagree": 0}, "on_each_pair's_order": {"agree": 2, "disagree": 0, "too_close_to_tell": 1}, "mean_difference": 0.163, "mean_absolute_difference_as_percent_of_the_mean_size": 1.2, "mean_absolute_difference_in_changes_between_members_as_percent_of_their_mean_size": 34.6}, "B2GP-PLYP-D3(BJ) against ωB97M-V": {"on_each_member's_sign": {"agree": 3, "disagree": 0}, "on_each_pair's_order": {"agree": 2, "disagree": 0, "too_close_to_tell": 1}, "mean_difference": -0.127, "mean_absolute_difference_as_percent_of_the_mean_size": 1.2, "mean_absolute_difference_in_changes_between_members_as_percent_of_their_mean_size": 107.7}, "CCSD(T) against ωB97M-V": {"on_each_member's_sign": {"agree": 3, "disagree": 0}, "on_each_pair's_order": {"agree": 2, "disagree": 0, "too_close_to_tell": 1}, "mean_difference": -0.1, "mean_absolute_difference_as_percent_of_the_mean_size": 1.0, "mean_absolute_difference_in_changes_between_members_as_percent_of_their_mean_size": 92.3}}}, {"quantity": "the threshold at 0 K of dissociative attachment, with the electron on what remains, in eV", "methods_and_checks": ["A threshold is the least energy that an electron has to bring for the parts at rest, with no barrier or resonance calculated, and a negative one means that the step gives out energy. Single points in PySCF, in a triple-zeta basis with diffuse functions (quadruple zeta for CCSD(T)), on ωB97X-D3(BJ) structures, with a shared spin–orbit shift and, unless the value is vertical, zero-point energy. A member may never have been made. Each ion has the lowest form that any start reached. Other isomers weren't searched for, and may lie lower. Thresholds of attachment aren't checked against measurements."], "members": [{"member": "e⁻ + SeF → Se⁻ + F", "ωB97M-V": 1.45, "PBE0-D3(BJ)": 1.39, "r²SCAN-D4": 1.43, "B2GP-PLYP-D3(BJ)": 1.41, "CCSD(T)": 1.41}, {"member": "e⁻ + SeOF → SeO⁻ + F", "ωB97M-V": 1.98, "PBE0-D3(BJ)": 1.96, "r²SCAN-D4": 2.11, "B2GP-PLYP-D3(BJ)": 1.98, "CCSD(T)": 1.99}, {"member": "e⁻ + SeO2F → SeO2⁻ + F", "ωB97M-V": -0.14, "PBE0-D3(BJ)": -0.07, "r²SCAN-D4": 0.13, "B2GP-PLYP-D3(BJ)": -0.22, "CCSD(T)": -0.11}], "agreement": {"margin": 0.05, "all methods": {"on_each_member's_sign": {"agree": 2, "disagree": 1}, "on_each_pair's_order": {"agree": 3, "disagree": 0}}, "PBE0-D3(BJ) against ωB97M-V": {"on_each_member's_sign": {"agree": 3, "disagree": 0}, "on_each_pair's_order": {"agree": 3, "disagree": 0}, "mean_difference": -0.00333, "mean_absolute_difference_as_percent_of_the_mean_size": 4.2, "mean_absolute_difference_in_changes_between_members_as_percent_of_their_mean_size": 6.1}, "r²SCAN-D4 against ωB97M-V": {"on_each_member's_sign": {"agree": 2, "disagree": 1}, "on_each_pair's_order": {"agree": 3, "disagree": 0}, "mean_difference": 0.127, "mean_absolute_difference_as_percent_of_the_mean_size": 11.8, "mean_absolute_difference_in_changes_between_members_as_percent_of_their_mean_size": 13.7}, "B2GP-PLYP-D3(BJ) against ωB97M-V": {"on_each_member's_sign": {"agree": 3, "disagree": 0}, "on_each_pair's_order": {"agree": 3, "disagree": 0}, "mean_difference": -0.04, "mean_absolute_difference_as_percent_of_the_mean_size": 3.4, "mean_absolute_difference_in_changes_between_members_as_percent_of_their_mean_size": 3.8}, "CCSD(T) against ωB97M-V": {"on_each_member's_sign": {"agree": 3, "disagree": 0}, "on_each_pair's_order": {"agree": 3, "disagree": 0}, "mean_difference": 0.0, "mean_absolute_difference_as_percent_of_the_mean_size": 2.2, "mean_absolute_difference_in_changes_between_members_as_percent_of_their_mean_size": 3.3}}}]}